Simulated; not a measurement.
{"formula": "Cd4BeS5", "space_group": "I-4", "property": "point defect", "of": {"defect": "V on Cd's site"}, "method": {"name": "r²SCAN supercell at one k-point, searched from several starting structures in PBEsol, corrected for its size, and set against HSE06's band edges", "program": "VASP 6.6.1, with our DFT code for the band edges and the permittivity, and pydefect 0.10.1 for the correction", "known_error": "Twenty-nine levels of Ti to Cu, nearly all in tetrahedral semiconductors, were 0.2 eV from measured ones on average, but both in gaps of over 3.5 eV were 0.8 too high; formation energies were 0.5 eV off for Schottky and Frenkel pairs, nearly all in halides, and a like calculation of neutral oxygen vacancies was 0.8 eV off."}, "notes": ["The remaining notes are on the crystal's structure and ground state.", "The gap in r²SCAN is typically 20 to 30% too narrow, by our tests."], "caution": "Some of these results are doubtful; see the notes after them.", "structure": {"cell": {"a": 8.922, "c": 5.691}, "sites": [["Cd", "8g", 0.1045, 0.2902, 0.4999], ["Be", "2a", 0, 0, 0], ["S", "2c", 0, 0.5, 0.25], ["S", "8g", 0.0837, 0.8217, 0.786]], "relaxed_in": "r²SCAN", "starting_structure": "a calculated one, made by putting other elements into a structure from the Materials Project or the Crystallography Open Database and relaxing it with the learned potential PET-OMat"}, "values": {"host_band_gap_eV": 2.6, "stable_charges": [2, 1, 0], "transition_levels": [{"charges": "+2/+1", "above_valence_band_eV": 0.22, "below_conduction_band_eV": 2.37}, {"charges": "+1/0", "above_valence_band_eV": 1.89, "below_conduction_band_eV": 0.7}], "formation_energy_with_fermi_level_at_valence_band_top_eV": {"+3": -0.8, "+2": -0.91, "+1": -0.69, "0": 1.2, "-1": 4.65}, "formation_energy_with_fermi_level_in_mid_gap_eV": 0.61, "growth_for_these_energies": {"favours_the_defect": "most", "chemical_potentials_from_elements_at_0_K_eV": {"V": -1.02, "Cd": 0.0}, "in_equilibrium_with": ["the phases into which the crystal would decompose, in its place", "solid CdS from the Materials Project", "solid VS from the Materials Project"]}, "unpaired_electrons": {"+2": 1, "+1": 2, "0": 3}, "capture_of_a_carrier": {"charge_before": 0, "captures": "hole", "zero_phonon_line_eV": 1.89, "relaxation_energy_eV": 0.56, "mean_phonon_energy_meV": 35, "huang_rhys_factor": 15.9, "classical_barrier_to_nonradiative_capture_eV": 0.8, "emission_peak_if_radiative_eV": 1.33, "emission_width_at_300_K_eV": 0.43}}, "ground_state": {"method": "r²SCAN", "program": "our DFT code", "energy_above_hull_meV_per_atom": 25, "magnetic_order": "none"}, "notes_on_the_results": {"notes": ["Charges from +3 to −1 were calculated, in a supercell of 50 atoms whose images lie 10.6 Å apart. There, at one mean-value k-point, away from Γ, VASP relaxed 26 defect structures with PBEsol, and then, with r²SCAN, the best at each charge that the defect held. A relaxation stops, often at its first step in the second functional, once it is predicted to gain under 4 meV more in the first or 8 meV in the second, and that gain is counted. One that runs out of steps may have up to 50 meV left. The size correction (after Kumagai and Oba) uses a static permittivity of 9.1.", "Aligned by the mean electrostatic potential, HSE06's valence-band top lies 0.39 eV below r²SCAN's, and its conduction-band bottom 0.17 eV above r²SCAN's, whose gap is 2.04 eV with the supercell's settings. Unless it is said below, a deep level stays put while those edges move, so its depth changes by that edge's shift.", "At a charge of +2, with one unpaired electron and 82% of the atoms' spin on one V, it has 4 S at 2.24 to 2.29 Å, where Cd had 4 S at 2.54 Å. At a charge of +1, with two unpaired electrons and 91% of the atoms' spin on one V, it has 4 S at 2.33 to 2.38 Å, where Cd had 4 S at 2.54 Å. At a charge of 0, with three unpaired electrons and 94% of the atoms' spin on one V, it has 4 S at 2.44 to 2.48 Å, where Cd had 4 S at 2.54 Å.", "These energies put the crystal 25 meV per atom above its competing phases of other formulas, which is within the functional's error, so it is taken as level with them, which narrows the chemical potentials' range or fixes them.", "At a charge of 0 the defect can capture a hole from the valence-band top, which frees 1.89 eV. The atoms then move, by 3.0 amu^½ Å in mass-weighted distance, and give 0.56 eV to phonons, so the emission peaks at 1.33 eV. Of that relaxation, 0.15 eV is the correction for the cell's size, mostly for the ions' polarisation beyond it. The motion and its forces are only those within the cell. By the forces that set off that motion, the phonons' mean energy is 35 meV, and so the Huang–Rhys factor is 16. That makes the band 0.33 eV wide at half its height in the cold, and 0.43 eV at 300 K. The two states' parabolas cross 0.80 eV up, which is the classical barrier to capture without light. Any error in HSE06's gap passes into these energies. Stiff modes rule the phonons' mean energy, so the Huang–Rhys factor is a lower bound. This isn't the light of a transition within V's own d or f shells, which wasn't calculated. In our tests in GaN, this method's emission peaks were 0.15 to 0.9 eV too low.", "Where V has a partly filled d or f shell, its levels are less sure, since r²SCAN misplaces such a shell. That near the valence-band top, and at so high a charge, (+2/+1) may not lie in the gap at all, given the error of the correction for the cell's size.", "With the Fermi level less than 0.69 eV above the valence-band top its energy is below zero, so it would form until it had pushed the Fermi level back.", "At a charge of +3 and −1, where it isn't stable, the last carriers may be the band's own, which only so small a cell holds near the defect. The size correction reaches 1.6 eV, so the energy at a charge of +3 is less sure. The level (+2/+1) lies inside r²SCAN's own valence band, and would leave the gap if it moved with that edge to HSE06's. Only the nearest neighbours are listed, so longer bonds may be left out. HSE06 often makes so wide a gap too narrow, by a few tenths of an eV or, in the widest, by over 2 eV, so levels may lie further from one edge or both than is given, and one just inside the true gap may be missed. The edges' error also passes into the formation energies of charged states, and of those with a shallow or localised carrier."]}, "run_times": {"this_property": ["Our DFT code, r²SCAN single point (10 atoms, 45 k-points): 7 s on 4 vCPUs (Intel Xeon 6975P-C).", "Our DFT code, HSE06 single point (10 atoms, 45 k-points): 35 s on 16 vCPUs (AMD EPYC).", "Our DFT code, r²SCAN single point with band energies (10 atoms, 5×5×5 k-mesh, bands at 4 k-points): 13 s on 4 vCPUs (AMD EPYC).", "Our DFT code, r²SCAN DFPT Γ-point phonons, permittivity and Born charges with their ground state (10 atoms, 81 k-points, further k-points of its own for the field's response): 49 s on 16 vCPUs (AMD EPYC).", "pydefect, finite-size charge corrections, 28 runs: 2 to 3 s each on 4 vCPUs, summing to 78 s.", "Its runs, timed or not, include those on the perfect crystal, and any on an element, but not those behind its hull of competing phases."]}}